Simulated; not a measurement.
{"formula": "As2OS2", "space_group": "P1", "property": "phonon spectrum", "method": {"name": "harmonic phonons by finite displacements in r²SCAN+rVV10", "program": "The DFT code for the forces and phonopy 4.13 for the interpolation, with our own scripts for the force constants and sums", "known_error": "In our tests of r²SCAN on insulators without moments, the highest optical frequency at Γ, without any longitudinal shift, was typically 1.3% from the measured one (91 crystals) and the entropy at 298 K 1.2% (62), with nine in ten within about 6 and 4%, but one soft polar mode was 30% too low."}, "notes": ["The force constants are from frozen waves at 8 distinct wavevectors, on a superlattice that is at least 8 Å across.", "The LO–TO splitting is from Born charges and ε∞ found by perturbation theory with r²SCAN.", "The optical frequencies at Γ are without the shift of the longitudinal modes.", "The sums over the modes are given whether or not the crystal survives to each temperature, and leave out anharmonicity and thermal expansion.", "An instability between the calculated wavevectors could be missed, as could a weak one to a uniform strain.", "The Debye temperature is that of a Debye spectrum with the same mean frequency, and can lie far from the usual one, which rests on the sound waves.", "The dispersion's lines are in the reciprocal axes of the conventional cell, and run from Γ up to the wave that doubles the primitive cell. A point with * is interpolated, which is least sure for the lowest branches, and can make a real mode imaginary. At ζ = 0 the longitudinal modes have their shift for that direction. On a superlattice under 10 Å across, a low mode with * can be off by half or more, as one was in our test of HfVGe. Here the interpolation may well make the lowest modes too soft.", "A negative frequency is an imaginary one.", "Wavevectors q are in the reciprocal axes of the conventional cell.", "The remaining notes are on the crystal's structure and ground state.", "The gap in r²SCAN+rVV10 is typically 20 to 30% too narrow, by our tests."], "caution": "Some of these results are doubtful; see the notes after them.", "values": {"has_imaginary_modes": false, "highest_frequency_cm-1": 770, "optical_frequencies_at_gamma_cm-1": [53, 57, 75, 88, 93, 120, 124, 153, 165, 175, 185, 210, 232, 237, 253, 274, 292, 318, 333, 335, 342, 364, 368, 470, 581, 616, 740], "highest_longitudinal_frequency_at_gamma_cm-1": 770, "frequencies_at_zone_boundary_cm-1": {"q = (0, 0, 1/2)": [24, 36, 38, 50, 60, 71, 83, 94, 112, 129, 145, 164, 174, 194, 210, 233, 237, 254, 293, 320, 326, 331, 337, 346, 364, 369, 470, 597, 616, 768], "q = (0, 1/2, 0)": [24, 36, 50, 66, 68, 78, 94, 108, 125, 132, 141, 163, 178, 186, 211, 232, 240, 253, 293, 294, 323, 324, 354, 356, 372, 389, 469, 574, 616, 729], "q = (1/2, 0, 1/2)": [33, 53, 55, 58, 71, 77, 79, 86, 116, 132, 139, 147, 180, 194, 220, 234, 248, 257, 272, 281, 310, 320, 338, 346, 357, 368, 505, 510, 725, 731], "q = (0, 1/2, 1/2)": [38, 43, 52, 54, 66, 80, 88, 98, 123, 144, 146, 163, 178, 186, 211, 233, 242, 254, 291, 306, 321, 332, 341, 366, 375, 387, 470, 577, 616, 736], "q = (1/2, 0, 0)": [42, 50, 55, 61, 69, 77, 84, 89, 101, 122, 139, 161, 180, 198, 217, 235, 248, 257, 276, 283, 308, 317, 341, 343, 359, 368, 505, 509, 725, 731], "q = (1/2, 1/2, 1/2)": [43, 63, 72, 76, 78, 79, 84, 99, 114, 135, 142, 147, 184, 191, 214, 239, 250, 259, 276, 286, 319, 332, 346, 358, 365, 373, 505, 509, 712, 717], "q = (1/2, 1/2, 0)": [48, 60, 63, 73, 77, 89, 93, 101, 114, 120, 139, 158, 186, 195, 211, 237, 250, 257, 277, 281, 326, 330, 346, 356, 365, 373, 505, 509, 711, 717]}, "dispersion_cm-1": {"(ζ, 0, 0)": {"ζ = 0": [0, 0, 0, 53, 57, 75, 89, 94, 121, 124, 153, 165, 175, 188, 212, 234, 239, 253, 278, 292, 325, 334, 335, 347, 364, 368, 482, 581, 662, 740], "ζ = 1/4*": [-11, 29, 44, 57, 69, 79, 89, 94, 104, 127, 147, 163, 178, 194, 215, 231, 241, 259, 276, 291, 318, 323, 336, 346, 362, 367, 486, 552, 689, 742], "ζ = 1/2": [42, 50, 55, 61, 69, 77, 84, 89, 101, 122, 139, 161, 180, 198, 217, 235, 248, 257, 276, 283, 308, 317, 341, 343, 359, 368, 505, 509, 725, 731]}, "(0, ζ, 0)": {"ζ = 0": [0, 0, 0, 53, 58, 75, 88, 93, 121, 124, 153, 165, 175, 185, 211, 232, 237, 253, 275, 292, 319, 333, 335, 347, 365, 388, 470, 583, 616, 740], "ζ = 1/4*": [11, 25, 43, 54, 65, 77, 92, 100, 125, 127, 147, 164, 176, 186, 210, 231, 239, 254, 285, 293, 320, 328, 346, 353, 367, 388, 469, 579, 616, 735], "ζ = 1/2": [24, 36, 50, 66, 68, 78, 94, 108, 125, 132, 141, 163, 178, 186, 211, 232, 240, 253, 293, 294, 323, 324, 354, 356, 372, 389, 469, 574, 616, 729]}, "(0, 0, ζ)": {"ζ = 0": [0, 0, 0, 53, 58, 75, 90, 95, 120, 124, 153, 165, 175, 186, 211, 232, 238, 254, 292, 318, 331, 335, 336, 342, 364, 369, 470, 597, 616, 768], "ζ = 1/4*": [14, 23, 37, 48, 56, 73, 86, 95, 117, 126, 149, 164, 175, 190, 210, 232, 238, 254, 292, 319, 329, 332, 337, 344, 364, 369, 470, 597, 616, 768], "ζ = 1/2": [24, 36, 38, 50, 60, 71, 83, 94, 112, 129, 145, 164, 174, 194, 210, 233, 237, 254, 293, 320, 326, 331, 337, 346, 364, 369, 470, 597, 616, 768]}}, "density_of_states": {"bin_width_cm-1": 40, "percent_of_modes": [4, 14, 11, 9, 8, 7, 7, 7, 12, 7, 0, 1, 3, 1, 1, 1, 1, 1, 3, 0]}, "mean_frequency_cm-1": 249, "mean_frequency_by_element_cm-1": {"As": 181, "O": 437, "S": 224}, "debye_temperature_of_the_mean_frequency_K": 478, "widest_gap_cm-1": 78, "branch_groups": [{"branches": 12, "range_cm-1": [0, 165], "kinetic_energy_percent": {"As": 54, "S": 40}}, {"branches": 2, "range_cm-1": [174, 198], "kinetic_energy_percent": {"S": 50, "As": 47}}, {"branches": 1, "range_cm-1": [210, 220], "kinetic_energy_percent": {"O": 63, "As": 26, "S": 11}}, {"branches": 3, "range_cm-1": [228, 262], "kinetic_energy_percent": {"As": 57, "O": 32, "S": 12}}, {"branches": 8, "range_cm-1": [270, 391], "kinetic_energy_percent": {"S": 71, "As": 26}}, {"branches": 2, "range_cm-1": [469, 597], "kinetic_energy_percent": {"O": 78, "As": 21}}, {"branches": 2, "range_cm-1": [616, 770], "kinetic_energy_percent": {"O": 91}}], "zero_point_energy_meV_per_atom": 46.3, "vibrational_free_energy_meV_per_atom": {"50 K": 45, "100 K": 41, "200 K": 24, "298 K": -2, "600 K": -123, "1000 K": -341}, "vibrational_entropy_J_per_K_mol_atoms": {"50 K": 4.5, "100 K": 10.9, "200 K": 21.7, "298 K": 29.8, "600 K": 45.8, "1000 K": 58.2}, "isochoric_heat_capacity_J_per_K_mol_atoms": {"50 K": 6.5, "100 K": 12.3, "200 K": 18.7, "298 K": 21.4, "600 K": 23.9, "1000 K": 24.5}, "isochoric_specific_heat_at_298_K_J_per_g_K": 0.466, "mean_on_site_force_constant_N_per_m": {"As": 225, "O": 229, "S": 120}, "rms_displacement_along_one_axis_at_298_K_Å": null, "rms_displacement_along_one_axis_at_0_K_Å": null, "rms_displacement_by_axis_at_298_K_Å": null}, "structure": {"cell": {"a": 4.366, "b": 5.495, "c": 9.51, "alpha": 64.83, "beta": 88.56, "gamma": 90.78}, "sites": [["As", "1a", 0, 0, 0], ["As", "1a", 0.0965, 0.1688, 0.4786], ["As", "1a", 0.6151, 0.3401, 0.215], ["As", "1a", 0.7988, 0.5123, 0.6938], ["O", "1a", 0.2179, 0.308, 0.2747], ["O", "1a", 0.7067, 0.206, 0.4188], ["S", "1a", 0.109, 0.4476, 0.9024], ["S", "1a", 0.168, 0.5624, 0.5065], ["S", "1a", 0.6249, 0.9457, 0.1869], ["S", "1a", 0.6912, 0.063, 0.7906]], "relaxed_in": "r²SCAN+rVV10", "starting_structure": "a calculated one from the Alexandria database"}, "ground_state": {"method": "r²SCAN+rVV10", "program": "dft", "energy_above_hull_meV_per_atom": 52, "magnetic_order": "none"}, "notes_on_the_results": {"notes": ["No mode is imaginary at the wavevectors that were calculated. Between them the interpolation dips to 21i cm⁻¹ in a few modes, which is probably its own error. Calculated directly at q = (1/6, 1/6, 1/6), where it gave 19i, the lowest mode is 29 cm⁻¹.", "The zone's boundary is listed only where a wave doubles the cell. The softest mode there has 62% of its kinetic energy on As, 23% on S and 15% on O, and moves the atoms mostly along b. O moves furthest.", "The displacements are unsettled and may be far off, and the sums at 50 to 200 K are less sure than the rest, since they rest on the longest waves, which the interpolation makes too soft.", "The remaining notes are on the crystal's structure and ground state.", "The crystal's relaxation moved far from the starting structure."]}, "run_times": {"this_property": ["r²SCAN+rVV10 single point, 311 runs: from 5 s (10 atoms, 128 k-points) to 2.5 min (60 atoms, 24 k-points) on 16 vCPUs, summing to 2.1 h.", "r²SCAN DFPT permittivity and Born charges with their ground state (10 atoms, 120 k-points, further k-points of its own for the field's response): 76 s on 16 vCPUs (Intel Xeon).", "phonopy, phonon spectrum and thermal properties from given force constants (10 atoms): 3 s on 4 vCPUs (AMD EPYC).", "phonopy, phonon density of states from given force constants (10 atoms): 3 s on 4 vCPUs (AMD EPYC).", "phonopy, phonon dispersion from given force constants (10 atoms): 2 s on 4 vCPUs (AMD EPYC).", "Together these used 33 vCPU-hours."]}}